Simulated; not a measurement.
{"formula": "KSb4F13", "space_group": "I-4", "property": "band gap", "method": {"name": "HSE06, without phonons or spin–orbit coupling, but for the values that name the coupling", "program": "dft"}, "notes": ["HSE06's band edges were sought on its k-mesh, at points where the ground state's bands lie at or near their edges, and where its own levels pointed to a narrower gap. So a place that symmetry doesn't fix is usually taken from those bands, and is only rough.", "The change that spin–orbit coupling makes to the gap is from HSE06 made self-consistent with it.", "Coordinates of k are in the reciprocal axes of the conventional cell."], "values": {"band_gap_eV": 6.11, "gap_type": "indirect", "valence_top_at": "Γ", "conduction_bottom_at": "near k = (0, 0, 0.59)", "least_direct_gap_eV": 6.34, "least_direct_gap_at": "near k = (0, 0, 0.46)", "band_gap_with_spin_orbit_eV": 6.07, "least_direct_gap_with_spin_orbit_eV": 6.28}, "structure": {"cell": {"a": 9.551, "c": 6.371}, "sites": [["K", "2a", 0, 0, 0], ["Sb", "8g", 0.0241, 0.2979, 0.497], ["F", "2c", 0, 0.5, 0.25], ["F", "8g", 0.0709, 0.8501, 0.6633], ["F", "8g", 0.0846, 0.3675, 0.9032], ["F", "8g", 0.0959, 0.7701, 0.2713]], "relaxed_in": "r²SCAN", "starting_structure": "a calculated one from the Materials Project"}, "ground_state": {"method": "r²SCAN", "program": "dft", "energy_above_hull_meV_per_atom": 0, "band_gap_eV": 5.29, "band_gap_with_spin_orbit_eV": 5.24, "magnetic_order": "none"}, "notes_on_the_results": {"on_the_method": {"known_error": "In our tests on 19 halides to which it gave over 6 eV, HSE06 was 2 eV narrower than the measured gap on average."}}, "run_times": {"this_property": ["HSE06 single point with band energies, 2 runs (18 atoms, 3×3×3 k-mesh): 32 s (bands at 2 k-points) and 39 s (bands at 6 k-points) on 16 vCPUs (AMD EPYC).", "HSE06+SOC single point with band energies (18 atoms, 3×3×3 k-mesh, bands at 2 k-points): 2.9 min on 32 vCPUs (AMD EPYC).", "Together these used 1.9 vCPU-hours."]}}